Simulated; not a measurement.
{"title": "SiF₄ leaving (*Si)SiF₃, with a neighbour's F, on Si(111), with one F on each top Si atom (after 2 F₂)", "sort": "elimination of a saturated product", "process": "chemical etching, by neutral molecules or atoms in a vacuum, with no ions, light or solvent", "equation": "(*Si)SiF₃ + *Si–F → *Si + *Si + SiF₄(g)", "notation": "A star marks an atom that is bound to the rest of the solid, a dot a dangling bond, and (g) one molecule or atom in the gas.", "surface": "Si(111), with one F on each top Si atom. The surface had already been through (*Si)₃SiF + F₂(g) → (*Si)₂SiF₂ + *SiF. Then came (*Si)₂SiF₂ + F₂(g) → (*Si)SiF₃ + *SiF. Each earlier step gave the lowest such product that a search found, whatever its barrier. A freer search of one of those steps ended with another bond broken, and the search for this step didn't start from that form, whatever its energy.", "series": [{"series": "A surface atom takes a neighbour's end group (the atom's end groups: F₃; the atom's bonds to the solid: 1; the earlier steps: 2 × F₂; the group that moves: F)", "what_changes": "the surface and its site", "here": "Si(111), with one F on each top Si atom; site 1; (*Si)SiF₃"}, {"series": "A surface atom takes a neighbour's end group (the surface: Si(111), with one X on each top Si atom; the site: 1; the atom's end groups: X₃; the atom's bonds to the solid: 1; the earlier steps: 2 × X₂; the group that moves: X)", "what_changes": "the halogen X", "here": "F"}], "method": {"slab": "The slab was cut from the bulk crystal, with 3 bilayers and an H-capped back. The lowest bilayer and its H are held. For this record DFT relaxed all but the 27 held atoms of the slab's 76 (Si₅₄H₉F₁₃), in a periodic cell of 11.53 by 11.53 Å at 120° (1.15 nm²) that is 27.5 Å high.", "dft": "Plane-wave PAW DFT, with a cutoff of 570 eV (around which the plane waves fade out), a 2×2 mesh of k-points shifted from Γ by 0.5 and 0.5 of a step, Gaussian smearing of 0.01 eV and a dipole correction. Each gas is one molecule in a box, at the same cutoff. Structures were converged on r²SCAN+rVV10's own forces, to 0.03 eV/Å unless a doubt says otherwise, by our optimiser, in which a learned potential only chooses the next point. Each energy is then a single point with a search for lower electronic states, magnetic ones included. The values in HSE06-D3(BJ), rev-vdW-DF2 and RPBE are such single points on r²SCAN+rVV10's structures, and not those methods' own minima or saddles. RPBE has no dispersion term, so can put a state that dispersion binds, as it does a large adsorbed molecule, far too high.", "search": "Paths were searched with the potential PET-MAD (PET-MAD-S 1.6, learned from r²SCAN without spin), with D3(BJ) added. From 5 choices of reacting atoms it relaxed 100 poses with the bonds half made, tried to climb from 6 of them to saddles, and drove the bonds from 10 other starts, and found 16 paths, repeats included. 5 of the lowest paths were then tried in DFT. The record gives the lowest, preferring those without side reactions. Each saddle has a negative curvature in DFT, and was followed down on both sides. A lower path, or another reaction altogether, may exist. Beside those counts, a second search from 26 new starts, with another learned potential, offered DFT two further paths. The lowest product was also sought by a second search, from new starts.", "zero_point_terms": "They are harmonic, from the vibrations of 13 atoms at and around the reacting bonds, with all the others held."}, "known_errors": ["Against seven measured activation energies of eliminations from silanes, halodisilanes and germanes in the gas, r²SCAN+rVV10 with zero-point terms was off by 0.18 eV on average (8%), and missed our mark on the changes between like reactions (0.28 eV off, or about 100% of their mean size). On those molecules ωB97M-V (7%) and CCSD(T) (5%) met our marks. Taking SiF₂, SiCl₂, GeCl₂ or GeBr₂ out of a whole dimer on a perfect (100) terrace needed about twice the energy that their measured desorption temperatures imply (2.1 eV or 93% more, for an assumed prefactor of 10¹⁴ per second), which missed our mark, so a real face probably loses them by another route.", "In a random 44 steps with a whole barrier, a harder search from another seed moved that by a mean 0.04 eV (3%), and lowered no highest saddle by over 0.05 eV, but in two it found only a barrier 0.3 or 0.5 eV (5 or 48%) higher. Of eight with a partial or stray path, it lowered one by 1.05 eV (75% of those barriers' mean). Of 11 with no barrier, it gave a saddle in one. ", "Energies are electronic ones, extrapolated to no smearing, with no zero-point, thermal or entropy terms and no spin–orbit coupling. They hold for this slab and coverage, and the slab's size wasn't varied for this case.", "A surface that earlier steps prepared may not be in its lowest form. ", "The earlier steps leave the group in a pit, where its neighbours' new atoms can press on it, and its leaving relieves that strain. "], "doubts": ["The full, ordered layer is an idealised ending.", "In the surface before the step F74 lies 2.4 Å under Si46, where it may not get directly from the gas."], "reacting_bonds": {"mechanism_searched": "The reacting Si atom takes F from a nearby atom, and leaves. The two atoms that lose a bond are free to join.", "site_and_mechanism": "from a nearby atom", "bonds_to_form": ["Si46–F74"], "bonds_to_break": ["Si43–F74", "Si46–Si45"], "pairs_that_the_search_drew_together": ["Si43–Si45"]}, "outcome": "One saddle was found on the path.", "values": [{"quantity": "barrier", "definition": "The energy of the saddle less that of the surface before the step. The path itself starts 0.08 eV above the latter, and no barrier between those two was calculated.", "eV": {"r²SCAN+rVV10": 1.02, "HSE06-D3(BJ)": 1.03, "rev-vdW-DF2": 0.91, "RPBE": 0.9}, "agreement": "The slab's 3 methods with dispersion span 0.12 eV, or 12% of r²SCAN+rVV10's value.", "zero_point_term_to_add_eV": {"r²SCAN+rVV10": -0.04}}, {"quantity": "reverse barrier", "definition": "The energy of the saddle less that of the path's end.", "eV": {"r²SCAN+rVV10": 1.32, "HSE06-D3(BJ)": 1.51, "rev-vdW-DF2": 1.45, "RPBE": 2.03}, "agreement": "The slab's 3 methods with dispersion span 0.19 eV, or 14% of r²SCAN+rVV10's value.", "zero_point_term_to_add_eV": {"r²SCAN+rVV10": 0.0}}, {"quantity": "reaction energy", "definition": "The energy of the products apart less that of the surface before the step. It's negative where the step releases energy. The surface after is the lowest of 2 relaxed forms.", "eV": {"r²SCAN+rVV10": 0.04, "HSE06-D3(BJ)": -0.17, "rev-vdW-DF2": -0.28, "RPBE": -1.37}, "agreement": "The slab's 3 methods with dispersion disagree on the sign, and span 0.32 eV. RPBE, without dispersion, has the opposite sign to r²SCAN+rVV10.", "zero_point_term_to_add_eV": {"r²SCAN+rVV10": -0.05}}, {"quantity": "reaction energy before anything leaves", "definition": "The energy of the path's end less that of the surface before the step.", "eV": {"r²SCAN+rVV10": -0.3, "HSE06-D3(BJ)": -0.48, "rev-vdW-DF2": -0.54, "RPBE": -1.14}, "agreement": "The slab's 3 methods with dispersion agree on the sign, and span 0.24 eV, or 80% of r²SCAN+rVV10's value. RPBE, without dispersion, has the same sign as r²SCAN+rVV10.", "zero_point_term_to_add_eV": {"r²SCAN+rVV10": -0.03}}, {"quantity": "desorption energy of what leaves", "definition": "The energy of the products apart less that of the path's end. It includes the surface's relaxation afterwards, and no barrier to it was searched for.", "eV": {"r²SCAN+rVV10": 0.34, "HSE06-D3(BJ)": 0.31, "rev-vdW-DF2": 0.26, "RPBE": -0.23}, "agreement": "The slab's 3 methods with dispersion agree on the sign, and span 0.08 eV, or 24% of r²SCAN+rVV10's value. RPBE, without dispersion, has the opposite sign to r²SCAN+rVV10.", "zero_point_term_to_add_eV": {"r²SCAN+rVV10": -0.02}}], "rate_constants": {"about": "log₁₀ of rates in s⁻¹ over one saddle at one site, by harmonic transition-state theory. Each takes its method's energies, and r²SCAN+rVV10's quantum vibrations of the atoms that the zero-point terms cover, with those under 50 cm⁻¹ raised to that. The spread is that of the methods with dispersion. It isn't the whole error, since tunnelling, other paths, anharmonic motion and the other atoms' entropy are left out. None is given where a barrier is too low for the theory, or from a molecule that the method binds by under 3kT. They haven't been checked against measurements, and aren't rates of growth or etching.", "tables": [{"of": "From the surface before the step over the saddle.", "rates": [{"celsius": 25, "log10_per_second": {"r²SCAN+rVV10": -3.7, "HSE06-D3(BJ)": -3.8, "rev-vdW-DF2": -1.8, "RPBE": -1.6}, "spread_in_decades": 2.0}, {"celsius": 250, "log10_per_second": {"r²SCAN+rVV10": 3.6, "HSE06-D3(BJ)": 3.6, "rev-vdW-DF2": 4.7, "RPBE": 4.8}, "spread_in_decades": 1.1}, {"celsius": 600, "log10_per_second": {"r²SCAN+rVV10": 7.5, "HSE06-D3(BJ)": 7.5, "rev-vdW-DF2": 8.2, "RPBE": 8.3}, "spread_in_decades": 0.7}]}, {"of": "Backwards from the path's end over the saddle.", "rates": [{"celsius": 25, "log10_per_second": {"r²SCAN+rVV10": -11.1, "HSE06-D3(BJ)": -14.2, "rev-vdW-DF2": -13.2, "RPBE": null}, "spread_in_decades": 3.1}, {"celsius": 250, "log10_per_second": {"r²SCAN+rVV10": -1.6, "HSE06-D3(BJ)": -3.4, "rev-vdW-DF2": -2.8, "RPBE": null}, "spread_in_decades": 1.8}, {"celsius": 600, "log10_per_second": {"r²SCAN+rVV10": 3.4, "HSE06-D3(BJ)": 2.4, "rev-vdW-DF2": 2.7, "RPBE": null}, "spread_in_decades": 1.0}]}]}, "notes": ["A separate search over sites and conformers found no product of this equation alone that lies more than 0.05 eV below this path's.", "HSE06-D3(BJ)'s values are less sure, since the program warned of the saddle (dispersion reference change)."], "states": {"about": "All of these are r²SCAN+rVV10's, unless a key names another method. An atom's number is its place in the cell, and a bonded neighbour is any atom within about 1.3 times the sum of the covalent radii, which at a saddle can be a mere contact. Energies count from the surface before the step, with any arriving gas far away. An imaginary wavenumber is from DFT's curvature along a direction that the optimiser's model gave, so its size is a lower limit. Bader's charges are left out where their basins were doubtful, and on a slab with covalent bonds between like atoms, where their signs can mislead. Löwdin's are on another scale, and are too positive by the electrons that their orbitals miss, as their mean shows. A slab's gap and edges are those of the whole thin slab at its k-points, surface states and underside included, so they aren't the material's own. Those points omit Γ, so they can overstate even the slab's gap, and serve only to compare states. Where a molecule has no bound empty level, its LUMO is a state of its box. The dipole is the whole cell's, and is positive where its positive end is on top.", "in_order": [{"state": "the surface before the step", "is": "a minimum", "energy_eV": 0.0, "lengths_Å": {"Si46–F74": 2.94, "Si43–F74": 1.64, "Si46–Si45": 2.37, "Si43–Si45": 4.14}, "bonded_neighbours_Å": {"Si43": "F74 1.64, Si28 2.33, Si52 2.33, Si47 2.33", "Si45": "Si48 2.34, Si54 2.34, Si46 2.37, Si30 2.47", "Si46": "F64 1.57, F75 1.58, F73 1.58, Si45 2.37", "F74": "Si43 1.64"}, "loewdin_charges_e": {"Si43": 0.54, "Si45": -0.1, "Si46": 1.7, "F74": -0.48, "mean of all atoms": 0.05}, "gap_eV": {"r²SCAN+rVV10": 1.43, "HSE06-D3(BJ)": 1.86}, "band_edges_from_the_vacuum_eV": {"r²SCAN+rVV10": {"highest_filled": -6.97, "lowest_empty": -5.55}, "HSE06-D3(BJ)": {"highest_filled": -7.37, "lowest_empty": -5.51}}, "dipole_e_Å": -1.26}, {"state": "the path's start", "is": "a minimum", "energy_eV": 0.08, "lengths_Å": {"Si46–F74": 2.42, "Si43–F74": 1.64, "Si46–Si45": 2.4, "Si43–Si45": 4.14}}, {"state": "the saddle", "is": "a saddle", "energy_eV": 1.02, "lengths_Å": {"Si46–F74": 1.67, "Si43–F74": 2.15, "Si46–Si45": 2.94, "Si43–Si45": 4.04}, "angles_deg": {"Si43–F74–Si46": 144, "Si45–Si46–F74": 74}, "imaginary_wavenumber_per_cm": 201, "bonded_neighbours_Å": {"Si43": "F74 2.15, Si47 2.32, Si52 2.32, Si28 2.36", "Si45": "Si54 2.31, Si48 2.32, Si30 2.36", "Si46": "F73 1.56, F75 1.58, F64 1.59, F74 1.67", "F74": "Si46 1.67, Si43 2.15"}, "loewdin_charges_e": {"Si43": 0.3, "Si45": -0.28, "Si46": 1.98, "F74": -0.44, "mean of all atoms": 0.05}, "gap_eV": {"r²SCAN+rVV10": 1.07, "HSE06-D3(BJ)": 1.41}, "dipole_e_Å": -1.24}, {"state": "the path's end", "is": "a minimum", "energy_eV": -0.3, "lengths_Å": {"Si46–F74": 1.57, "Si43–F74": 3.35, "Si46–Si45": 4.4, "Si43–Si45": 3.11}, "bonded_neighbours_Å": {"Si43": "Si52 2.33, Si28 2.34, Si47 2.45", "Si45": "Si54 2.33, Si30 2.34, Si48 2.45", "Si46": "F73 1.56, F75 1.56, F64 1.56, F74 1.57", "F74": "Si46 1.57"}, "loewdin_charges_e": {"Si43": -0.01, "Si45": -0.02, "Si46": 2.16, "F74": -0.47, "mean of all atoms": 0.05}, "gap_eV": {"r²SCAN+rVV10": 0.96, "HSE06-D3(BJ)": 1.35}, "dipole_e_Å": -1.04}, {"state": "the surface after the step", "is": "a minimum", "lengths_Å": {"Si43–Si45": 3.08}, "bonded_neighbours_Å": {"Si43": "Si52 2.33, Si28 2.34, Si47 2.46", "Si45": "Si54 2.33, Si30 2.34, Si48 2.46"}, "loewdin_charges_e": {"Si43": -0.01, "Si45": -0.01, "mean of all atoms": 0.05}, "gap_eV": {"r²SCAN+rVV10": 0.96, "HSE06-D3(BJ)": 1.35}, "band_edges_from_the_vacuum_eV": {"r²SCAN+rVV10": {"highest_filled": -6.76, "lowest_empty": -5.8}, "HSE06-D3(BJ)": {"highest_filled": -7.12, "lowest_empty": -5.76}}, "dipole_e_Å": -1.12}, {"state": "the leaving gas", "is": "a molecule of SiF₄", "lengths_Å": {"Si46–F74": 1.56}, "bonded_neighbours_Å": {"Si46": "F74 1.56, F75 1.56, F73 1.56, F64 1.56", "F74": "Si46 1.56"}, "loewdin_charges_e": {"Si46": 2.19, "F74": -0.47, "mean of all atoms": 0.06}, "homo_lumo_gap_eV": {"r²SCAN+rVV10": 10.51, "HSE06-D3(BJ)": 11.53}}]}, "structures": {"about": "Positions in Å of the reacting groups and the atoms that hold them, with the vacuum along +z. The minima and saddles are r²SCAN+rVV10's. The slab is periodic in its plane, so two bonded atoms may be printed a cell apart.", "the path's start": "Si28 1.92 5.53 11.46; Si30 3.88 2.29 11.62; Si43 1.55 5.51 13.82; Si45 3.91 2.11 14.09; Si46 4.16 3.50 16.02; Si47 1.89 7.68 14.56; Si48 5.78 0.80 14.56; Si52 -0.40 4.44 14.49; Si54 1.85 1.09 14.59; F64 5.45 2.93 16.74; F73 2.95 3.24 16.99; F74 2.31 4.39 14.75; F75 4.45 5.06 16.02", "the saddle": "Si28 1.94 5.52 11.44; Si30 3.85 2.23 11.54; Si43 1.59 5.64 13.77; Si45 3.84 2.29 13.90; Si46 3.80 4.11 16.21; Si47 1.94 7.78 14.58; Si48 5.70 1.04 14.53; Si52 -0.24 4.42 14.50; Si54 1.94 1.13 14.51; F64 5.35 3.77 16.08; F73 3.24 3.09 17.25; F74 2.41 4.44 15.35; F75 3.90 5.55 16.85", "the path's end": "Si28 1.92 5.51 11.41; Si30 3.81 2.24 11.41; Si43 2.10 5.23 13.72; Si45 3.66 2.54 13.72; Si46 3.99 4.50 17.65; Si47 2.03 7.55 14.50; Si48 5.63 1.30 14.50; Si52 0.07 4.38 14.50; Si54 1.91 1.20 14.50; F64 5.36 3.82 17.36; F73 3.56 4.23 19.12; F74 2.91 3.90 16.68; F75 4.10 6.04 17.40"}, "run_times": ["search for the lowest product with the learned potential PET-MAD and D3(BJ), 4 runs (74 to 76 atoms): 145 to 275 s each on 16 vCPUs (AMD EPYC, Intel Xeon).", "r²SCAN+rVV10 relaxation, with the learned potential PET-MAD choosing the steps, 13 runs (71 to 76 atoms): 29 to 164 s each on 16 vCPUs (AMD EPYC, Intel Xeon).", "r²SCAN+rVV10 single point, with a search for lower electronic states, 18 runs (71 to 76 atoms): 42 to 306 s each on 16 vCPUs (AMD EPYC, Intel Xeon).", "r²SCAN+rVV10 relaxation of a molecule in the DFT code, with the learned potential PET-MAD choosing the steps, 3 runs (2 to 5 atoms): 16 to 38 s each on 8 vCPUs (AMD EPYC).", "r²SCAN+rVV10 single point of a molecule in the DFT code, with a search for lower electronic states, 3 runs (2 to 5 atoms): 18 to 49 s each on 8 vCPUs (AMD EPYC, Intel Xeon).", "relaxations with the learned potential PET-MAD and D3(BJ) (76 atoms): 216 s on 8 vCPUs (AMD EPYC).", "search for the step's paths with the learned potential PET-MAD and D3(BJ) (76 atoms): 1,030 s on 16 vCPUs (AMD EPYC).", "starts for a second search with the learned potential PET-MAD and D3(BJ) (76 atoms): 198 s on 8 vCPUs (AMD EPYC).", "searches for saddles and their ends with a learned potential, and not DFT (76 atoms): 76 s on one shared H100.", "single points on a second search's paths with the learned potential PET-MAD and D3(BJ) (76 atoms): 46 s on 4 vCPUs (Intel Xeon).", "r²SCAN+rVV10 search for saddles and their ends in the DFT code, with the learned potential PET-MAD choosing the steps (76 atoms): 2,040 s on 16 vCPUs (AMD EPYC).", "first guesses at the step's saddles with the learned potential PET-MAD and D3(BJ) (76 atoms): 220 s on 16 vCPUs (AMD EPYC).", "relaxations with a learned potential, and not DFT (71 atoms): 10 s on one shared H100.", "checks of the proposed structures with the learned potential PET-MAD and D3(BJ) (76 atoms): 51 s on 8 vCPUs (Intel Xeon).", "rev-vdW-DF2 single point of a molecule in the DFT code, with a search for lower electronic states (5 atoms): 17 s on 8 vCPUs (AMD EPYC).", "RPBE single point of a molecule in the DFT code, with a search for lower electronic states (5 atoms): 10 s on 8 vCPUs (AMD EPYC).", "HSE06-D3(BJ) single point of a molecule in the DFT code, with a search for lower electronic states (5 atoms): 16 s on 8 vCPUs (AMD EPYC).", "rev-vdW-DF2 single point, with a search for lower electronic states (76 atoms): 54 s on 16 vCPUs (AMD EPYC).", "RPBE single point, with a search for lower electronic states (76 atoms): 52 s on 16 vCPUs (AMD EPYC).", "HSE06-D3(BJ) single point, with a search for lower electronic states (76 atoms): 15 s on one H200.", "rev-vdW-DF2 single points on 3 structures in the DFT code, with a search for lower electronic states (76 atoms): 219 s on 16 vCPUs (AMD EPYC).", "RPBE single points on 3 structures in the DFT code, with a search for lower electronic states (76 atoms): 142 s on 16 vCPUs (AMD EPYC).", "HSE06-D3(BJ) single points on 3 structures in the DFT code, with a search for lower electronic states (76 atoms): 59 s on one H200.", "r²SCAN+rVV10 force constants by finite differences in the DFT code, 4 runs (71 to 76 atoms): 309 to 912 s each on 16 vCPUs (AMD EPYC, Intel Xeon).", "r²SCAN+rVV10 force constants by finite differences in the DFT code (5 atoms): 86 s on 8 vCPUs (AMD EPYC)."]}